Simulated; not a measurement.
{"formula": "Rb2MnMoN4", "space_group": "C2", "property": "band gap", "method": {"name": "HSE06, without phonons or spin–orbit coupling", "program": "dft", "known_error": "In our tests on 44 magnetic insulators of 3d metals, HSE06 missed the measured gap, mostly an edge of absorption, by 0.7 eV on average, and was usually too wide."}, "notes": ["The least direct gap is taken within one spin.", "HSE06's band edges were sought on its k-mesh, at points where the ground state's bands lie at or near their edges, and where its own levels pointed to a narrower gap. So a place that symmetry doesn't fix is usually taken from those bands, and is only rough.", "Coordinates of k are in the reciprocal axes of the conventional cell.", "The remaining notes are on the crystal's structure and ground state.", "r²SCAN can give a metal moments that are too large, or that the real one lacks, and can choose the wrong order."], "caution": "Some of these results are doubtful; see the notes after them.", "values": {"band_gap_eV": 0.2, "gap_type": "indirect", "valence_top_at": "zone-boundary point k = (1, 0, −0.5)", "conduction_bottom_at": "Γ", "least_direct_gap_eV": 0.95, "least_direct_gap_at": "near k = (0.02, 0.02, 0.35)"}, "structure": {"cell": {"a": 8.397, "b": 8.383, "c": 8.064, "beta": 90.46}, "sites": [["Rb", "2a", 0, 0, 0], ["Rb", "2b", 0, 0.4444, 0.5], ["Rb", "4c", 0.2253, 0.7261, 0.2608], ["Mn", "2a", 0, 0.4518, 0], ["Mn", "2b", 0, 0.9976, 0.5], ["Mo", "4c", 0.2291, 0.7248, 0.7555], ["N", "4c", 0.0878, 0.5795, 0.8388], ["N", "4c", 0.1155, 0.8796, 0.6322], ["N", "4c", 0.1243, 0.1186, 0.381], ["N", "4c", 0.1667, 0.3211, 0.0726]], "relaxed_in": "r²SCAN", "starting_structure": "a calculated one from the Open Quantum Materials Database"}, "ground_state": {"method": "r²SCAN", "program": "dft", "energy_above_hull_meV_per_atom": 57, "band_gap_eV": 0.0, "magnetic_order": "ferrimagnetic", "kind_of_order_is_decided_in_this_method": false}, "notes_on_the_results": {"notes": ["Both edges belong to the majority spin.", "HSE06 can hold up moments and open a false gap in a compound of a 4d or 5d metal that is really a metal, as many ruthenates and molybdates are.", "The remaining notes are on the crystal's structure and ground state.", "The crystal's relaxation began in space group I-4 with 8 atoms in the primitive cell, and didn't keep that symmetry.", "The magnetic order is undecided, since the states that were compared may fill their orbitals differently.", "Without a U, r²SCAN may turn an insulating nitride with moments into a metal: in our tests HSE06 opened a gap of over 0.3 eV in 12 of 40 such metals."]}, "run_times": {"this_property": ["HSE06 single point with band energies, 3 runs (16 atoms, 75 k-points, spin-polarised): from 72 s (bands at 6 k-points) to 2.4 min (bands at 9 k-points) on 16 vCPUs, summing to 5.6 min.", "HSE06 single point with band energies (16 atoms, 75 k-points, bands at 6 k-points, spin-polarised): 79 s on 32 vCPUs (Intel Xeon).", "PBEsol+U single point, 4 runs (16 atoms, 8 k-points, spin-polarised): 8 to 15 s each on 4 vCPUs (Intel Xeon), summing to 50 s.", "PBEsol+U search for the lowest filling of the orbitals (16 atoms, 8 k-points, spin-polarised, light settings): 9 s on 4 vCPUs (Intel Xeon).", "Together these used 2.3 vCPU-hours."]}}